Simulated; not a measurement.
{"formula": "Ca2Au3", "space_group": "Cmcm", "property": "Mössbauer parameters", "of": {"nucleus": "197Au"}, "method": {"name": "r²SCAN", "program": "dft", "known_error": "Those of linear gold(I) were 11 to 38% too small, and those of square-planar gold(III) up to 1.9 mm/s off, most of all where the measured one is near zero."}, "notes": ["Spin–orbit coupling is left out, which can move the gradients at and beside Au. In our tests it moved some heavy elements' by next to nothing, and Bi's in Bi₂Se₃ by over half.", "Where the asymmetry is near 1, the signs and Vzz's axis say little.", "The line was fitted to shifts from −1.47 to +2.45 mm/s, so one outside that range may be further off."], "structure": {"cell": {"a": 3.79, "b": 28.437, "c": 4.454}, "sites": [["Ca", "4c", 0, 0.0711, 0.25], ["Ca", "4c", 0, 0.7932, 0.25], ["Au", "4c", 0, 0.3781, 0.25], ["Au", "4c", 0, 0.473, 0.25], ["Au", "4c", 0, 0.6831, 0.25]], "relaxed_in": "r²SCAN", "starting_structure": "a calculated one from the Alexandria database"}, "values": {"sites": {"Au1": {"isomer_shift_mm_per_s": null, "quadrupole_splitting_mm_per_s": 2.76, "Vzz_1e21_V_per_m2": 22.8, "asymmetry": 0.95, "Vzz_axis": "along a"}, "Au2": {"isomer_shift_mm_per_s": null, "quadrupole_splitting_mm_per_s": 2.88, "Vzz_1e21_V_per_m2": 26.7, "asymmetry": 0.32, "Vzz_axis": "along a"}, "Au3": {"isomer_shift_mm_per_s": null, "quadrupole_splitting_mm_per_s": 2.16, "Vzz_1e21_V_per_m2": 20.2, "asymmetry": 0.18, "Vzz_axis": "along a"}}}, "ground_state": {"method": "r²SCAN", "program": "dft", "energy_above_hull_meV_per_atom": 29, "magnetic_order": "none"}, "notes_on_the_results": {"notes": ["The parameters are for atoms at rest. Velocities are for the γ ray of 77.3 keV. The splitting has the sign of eQVzz, for the ground level's tabulated quadrupole moment Q of +547 mb (Stone, IAEA, INDC(NDS)-0833, 2021). A site's number counts its element's sites in the structure's order.", "At Au1 the isomer shift comes out as +5.36 mm/s.", "At Au2 the isomer shift comes out as +4.85 mm/s.", "At Au3 the isomer shift comes out as +6.45 mm/s.", "By Löwdin's projections in the DFT code, Au1's d orbitals hold 9.74 electrons, and dxy + dx²−y² − (dxz + dyz)/2 − dz² is −0.02, with z along the axis of Vzz; Au2's d orbitals hold 9.75 electrons, and dxy + dx²−y² − (dxz + dyz)/2 − dz² is −0.03, with z along the axis of Vzz; Au3's d orbitals hold 9.72 electrons, and dxy + dx²−y² − (dxz + dyz)/2 − dz² is −0.02, with z along the axis of Vzz. These counts move charge from anions to cations, so they compare only between sites with like neighbours, and to about 0.03 electron. A positive imbalance makes Vzz more positive, but uneven p orbitals, which aren't counted, often outweigh it.", "The isomer shift is against a source in Pt, from the density at the nucleus by a straight line that is fitted to the measured shifts of 12 sites. It misses those by nearly a fifth of their range, so the shift isn't given as a value.", "The remaining notes are on the crystal's structure and ground state.", "Another structure of this formula, one from Alexandria in space group Immm, lies 17 meV per atom below the crystal."]}, "run_times": {"this_property": ["r²SCAN single point with electric field gradients (10 atoms, 2,250 k-points): 36 s on 16 vCPUs (Intel Xeon).", "r²SCAN single point with electric field gradients on a coarser k-mesh as a check (10 atoms, 960 k-points): 2.3 min on 4 vCPUs (Intel Xeon).", "r²SCAN single point (10 atoms, 495 k-points): 29 s on 16 vCPUs (Intel Xeon).", "Together these used 27 vCPU-minutes."]}}